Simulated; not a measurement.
{"formula": "Ti3Ir2Ga3", "space_group": "P-62m", "property": "optical response and colour of a metal", "method": {"name": "r²SCAN", "program": "dft", "known_error": "In our tests on 21 metals, its reflectance near 633 nm missed the measured one by 4 percentage points in the median, but by 19 to 28 in copper, TiN and AuAl₂, and in an earlier test by 38 in VN."}, "notes": ["The spectrum is that of independent particles, without local fields or spin–orbit coupling. The free electrons' damping isn't calculated, but taken as 0.1 eV. The transitions between bands are smeared by 0.1 eV, and their lifetimes, which would smooth peaks and dips, are left out.", "A reflectance is a flat surface's at normal incidence, and the colour is that of its mirror reflection in daylight. They and ε are means over polarisations. The film is free-standing and has that mean ε, and the sunlight is AM1.5G. The sphere is far smaller than the wavelength, and a value for a range is a mean over photon energy. The dip is the lowest clear local minimum from 390 to 750 nm, and its place is only rough.", "The lowest plasmon is taken as the first energy at which ε₁ rises through zero with an ε₂ under 2, or under 5 if that zero is sharp. The strongest peak of energy loss can lie far higher. Over 8 eV ε₁ often grazes zero, so the plasmon can be many eV wide, and another zero could have counted. Its energy hasn't been tested against measurement."], "structure": {"cell": {"a": 7.004, "c": 2.962}, "sites": [["Ti", "3f", 0.4026, 0, 0], ["Ir", "2d", "1/3", "2/3", 0.5], ["Ga", "3g", 0.7669, 0, 0.5]], "relaxed_in": "r²SCAN", "starting_structure": "a calculated one, made by putting other elements into a structure from the Materials Project or the Crystallography Open Database and relaxing it with the learned potential PET-OMat"}, "values": {"unscreened_plasma_energy_of_free_electrons_eV": 2.22, "least_unscreened_plasma_energy_over_polarisations_eV": 1.82, "polarisation_of_plasmon_and_onset": "along c", "lowest_plasmon_eV": 14.99, "interband_onset_eV": null, "reflectance_percent": {"450 nm": 51, "550 nm": 54, "633 nm": 64, "650 nm": 64}, "permittivity_at_633_nm": {"ε1": -4.5, "ε2": 32}, "dip_in_reflectance": {"wavelength_nm": 420, "reflectance_percent": 50}, "interband_ε2": {"0.5 eV": 64, "0.75 eV": 65, "1 eV": 61, "1.25 eV": 43, "1.5 eV": 33, "2 eV": 30, "3 eV": 20, "5 eV": 12}, "plasmonic_quality_−ε1/ε2_at_633_nm": 0.14, "colour_CIELAB": {"L*": 80, "a*": 4, "b*": 5, "C*": 6}, "sunlight_absorbed_by_an_opaque_piece_percent": 39, "daylight_through_a_10_nm_film_percent": 18, "width_of_hyperbolic_range_eV": 0.0, "absorption_of_a_small_sphere_in_water_um2_per_um3": {"400 to 700 nm": 11, "700 to 1350 nm": 3.2}, "mean_interband_ε2_from_800_to_2500_nm": 54}, "ground_state": {"method": "r²SCAN", "program": "dft", "energy_above_hull_meV_per_atom": 61, "magnetic_order": "none"}, "notes_on_the_results": {"notes": ["The free electrons' plasma energy is 2.22 eV (1.8 across c and 2.9 along c). The plasmon is given for light polarised along c, where the crystal conducts best. That polarisation's ε₁ first rises through zero at 0.31 eV, but with an ε₂ of 66 that is too damped to count as a plasmon. The lowest zero that is sharp, or has little loss, is the plasmon at 14.99 eV.", "Up to 8 eV, the mean ε₂ of the transitions between bands has a local peak of 66 at 0.7 eV. For light polarised along c, the ε₂ of the transitions between bands is already over 1 at 0.3 eV, the lowest energy that is looked at, so no onset is given. A clear window, in which it stays under 1 just above the plasmon, is looked for only where the plasmon lies under 5 eV.", "At 633 nm, depending on the polarisation, it reflects 62% across c and 66% along c, a contrast of 4 points.", "The absorption of a small sphere of it in water has no strong, clear peak between 0.5 and 5 eV, but rises to 41 μm² per μm³ by 5 eV. The sphere's plasmon needs ε₁ near −3.5 and a small ε₂.", "From 2.49 eV to 2.72 eV, ε₁ is negative for one polarisation and positive for another, and that is the widest of several such stretches. But to count as hyperbolic it has to be larger in size than ε₂ in both, and no such range is 0.05 eV wide. Within that stretch it comes nearest at 2.66 eV, where ε is 1.1 + 19i across c and −1.4 + 21i along c."]}, "run_times": {"this_property": ["r²SCAN single point with independent-particle optics (8 atoms, 540 k-points, 64 empty bands): 45 min on 4 vCPUs (AMD EPYC)."]}}